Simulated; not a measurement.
{"series": "F between two crystals of Ru(0001)", "what_changes": "its amount", "about": "These values are gathered from the members' own records, and the series may have further members that aren't given here. A pair of members is compared in the methods that have both. The methods disagree on it if two put it in opposite orders, each by more than any stated margin, and it's otherwise too close to tell if one is within that margin. Signs are counted likewise. A percentage is null where the mean size is within the margin. Agreement between methods doesn't show that they're right.", "quantities": [{"quantity": "the specific resistance at 300 K, in fΩ m²", "methods_and_checks": ["Landauer transmission at zero bias between perfect leads, by plane-wave DFT, with every method on one structure. The value is 1/G − (1/G₁ + 1/G₂)/2, where G₁ and G₂ are the ballistic conductances of the two leads alone. A join with foreign atoms is in the lowest form that was found with the conductors' faces free to rearrange, and not as a process would leave it. Leads of one conductor are aligned or twinned, so their clean join has no ordinary grain boundary and little or no resistance, whereas two conductors' has its own. Its values can differ twofold between nearly tied forms, or between repeats. This method missed its lab check. On sharp joins of 27 pairs of elemental metals, the main method differed from the resistances measured in cold, mostly sputtered multilayers by a factor of 1.8 on average, with 16 too high, and several off by over threefold. A magnet counted by a quarter of the sum of its two spins' resistances. Without the 4 pairs that mix most in those samples the mean factor was 1.6. Where two pairs' measurements differ by over 75%, it ordered them rightly 83% of the time. Through a layer of h-BN it was many orders of magnitude under the one measurement, whose transferred sheet may not have been in clean contact. We found no usable measurement for a conducting liner, a residue or a compound's join."], "members": [{"member": "about 3 F atoms per nm²", "note": "It has 3.5 per nm². From the bottom up, the repeat's layers of atoms around the F are 9 Ru / 9 Ru / 1 F / 8 Ru / 1 F / 9 Ru / 9 Ru, with 2.1, 1.1, 1.0, 1.1, 1.1 and 2.1 Å between their mean heights. The plane there that the fewest bonds between the leads' atoms cross has 89% as many as in the lower crystal, counting a bond as fading from 2.72 to 3.04 Å. Other forms, in r²SCAN: 0.282 (0.03 J/m² higher) and 0.263 (0.08 J/m² higher).", "r²SCAN": 0.219, "PBEsol": 0.22, "LAK": 0.217}, {"member": "about 7.5 F atoms per nm²", "note": "It has 7.0 per nm². From the bottom up, the repeat's layers of atoms around the F are 9 Ru / 9 Ru / 6 Ru + 4 F (over 0.8 Å) / 9 Ru / 9 Ru, with 2.1, 2.2, 2.2 and 2.1 Å between their mean heights. The plane there that the fewest bonds between the leads' atoms cross has 55% as many as in the lower crystal, counting a bond as fading from 2.72 to 3.04 Å. Other forms, in r²SCAN: 0.496 (0.03 J/m² higher) and 0.541 (0.10 J/m² higher).", "r²SCAN": 0.653, "PBEsol": 0.642, "LAK": 0.67}, {"member": "about 12 F atoms per nm²", "note": "It has 12.3 per nm². From the bottom up, the repeat's layers of atoms around the F are 9 Ru / 9 Ru / 7 F / 9 Ru / 9 Ru, with 2.0, 2.1, 2.1 and 2.0 Å between their mean heights. One plane there is crossed by no bond of under 3.04 Å between the leads' atoms. Other forms, in r²SCAN: 4.36 (0.04 J/m² higher) and 2.34 (0.08 J/m² higher).", "r²SCAN": 3.35, "PBEsol": 2.81, "LAK": 3.86}], "agreement": {"margin": 0.02, "all methods": {"on_each_member's_sign": {"agree": 3, "disagree": 0}, "on_each_pair's_order": {"agree": 3, "disagree": 0}}, "PBEsol against r²SCAN": {"on_each_member's_sign": {"agree": 3, "disagree": 0}, "on_each_pair's_order": {"agree": 3, "disagree": 0}, "mean_difference": -0.183, "mean_absolute_difference_as_percent_of_the_mean_size": 13.1, "mean_absolute_difference_in_changes_between_members_as_percent_of_their_mean_size": 17.3}, "LAK against r²SCAN": {"on_each_member's_sign": {"agree": 3, "disagree": 0}, "on_each_pair's_order": {"agree": 3, "disagree": 0}, "mean_difference": 0.175, "mean_absolute_difference_as_percent_of_the_mean_size": 12.5, "mean_absolute_difference_in_changes_between_members_as_percent_of_their_mean_size": 16.4}}}, {"quantity": "the least work of separation that was found, with the foreign atoms free to take either face, in J/m²", "methods_and_checks": ["Plane-wave DFT, at 0 K, with the other methods as single points. A join with foreign atoms is in the lowest form that was found with the conductors' faces free to rearrange, and not as a process would leave it. Leads of one conductor are aligned or twinned, so their clean join has no ordinary grain boundary and little or no resistance, whereas two conductors' has its own. Its values can differ twofold between nearly tied forms, or between repeats. The work of separation is the least that was found for a cut at the join, with the foreign atoms free to take any place on either face, so a fast crack may need more. The leads' atoms only relax after each such move, though that can rebuild a face. None comes from or goes to the bulk on parting, so the faces keep any vacancies of the join. Works of adhesion missed our lab check, on 12 similar pairs, nearly all with Cu. Clean cells at 0 K differed from the measurements, most of which were made hot, by 99% of their size on average (10 too high)."], "members": [{"member": "about 3 F atoms per nm²", "note": "It has 3.5 per nm². From the bottom up, the repeat's layers of atoms around the F are 9 Ru / 9 Ru / 1 F / 8 Ru / 1 F / 9 Ru / 9 Ru, with 2.1, 1.1, 1.0, 1.1, 1.1 and 2.1 Å between their mean heights. The plane there that the fewest bonds between the leads' atoms cross has 89% as many as in the lower crystal, counting a bond as fading from 2.72 to 3.04 Å. On parting, 1 Ru of the leads moved by over 1 Å (up to 2.9), and the work includes whatever that rebuilding gains.", "r²SCAN": 3.69, "PBEsol": 4.01, "RPBE": 2.82}, {"member": "about 7.5 F atoms per nm²", "note": "It has 7.0 per nm². From the bottom up, the repeat's layers of atoms around the F are 9 Ru / 9 Ru / 6 Ru + 4 F (over 0.8 Å) / 9 Ru / 9 Ru, with 2.1, 2.2, 2.2 and 2.1 Å between their mean heights. The plane there that the fewest bonds between the leads' atoms cross has 55% as many as in the lower crystal, counting a bond as fading from 2.72 to 3.04 Å.", "r²SCAN": 2.79, "PBEsol": 2.96, "RPBE": 1.89}, {"member": "about 12 F atoms per nm²", "note": "It has 12.3 per nm². From the bottom up, the repeat's layers of atoms around the F are 9 Ru / 9 Ru / 7 F / 9 Ru / 9 Ru, with 2.0, 2.1, 2.1 and 2.0 Å between their mean heights. One plane there is crossed by no bond of under 3.04 Å between the leads' atoms.", "r²SCAN": 1.54, "PBEsol": 1.32, "RPBE": 0.78}], "agreement": {"margin": 0.05, "all methods": {"on_each_member's_sign": {"agree": 3, "disagree": 0}, "on_each_pair's_order": {"agree": 3, "disagree": 0}}, "PBEsol against r²SCAN": {"on_each_member's_sign": {"agree": 3, "disagree": 0}, "on_each_pair's_order": {"agree": 3, "disagree": 0}, "mean_difference": 0.09, "mean_absolute_difference_as_percent_of_the_mean_size": 8.9, "mean_absolute_difference_in_changes_between_members_as_percent_of_their_mean_size": 25.1}, "RPBE against r²SCAN": {"on_each_member's_sign": {"agree": 3, "disagree": 0}, "on_each_pair's_order": {"agree": 3, "disagree": 0}, "mean_difference": -0.843, "mean_absolute_difference_as_percent_of_the_mean_size": 31.5, "mean_absolute_difference_in_changes_between_members_as_percent_of_their_mean_size": 6.5}}}]}